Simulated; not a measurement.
{"title": "The residual resistivity of RhAl (CsCl type) with F on sites of Rh, 2.8 for each 100 of all its sites, which is 6% of its Rh sites", "composition, at.%": {"Rh": 47.2, "Al": 50.0, "F": 2.8}, "the perfect crystal": "RhAl (CsCl type), Pm-3m (221)", "series": ["The residual resistivity of RhAl (CsCl type) with F on sites of Rh", "The residual resistivity of RhAl (CsCl type) with defects, about 3 for each 100 of all the crystal's sites", "The residual resistivity of aluminides with F on sites of the other element, about 3 for each 100 of all the crystal's sites"], "method": "The Kubo–Greenwood formula, summed by our own script on the levels and velocities of plane-wave PAW DFT in VASP 6.6.1, in r²SCAN, PBEsol and LDA, all on structures that PBEsol relaxed at 520 eV on 2×2×2 k-points. Each method has one self-consistent run on each cell, on 8 other inequivalent k-points, at 400 eV, with a Gaussian smearing of 0.1 eV and the PBE PAW datasets F, Al and Rh. The runs have no spin, and no moments were tried. A periodic cell conducts perfectly by itself, so each one's conductivity, as a mean over directions, was summed with an added scattering rate η of 0.1 to 0.5 eV (a Lorentzian's half width), and fitted to 1/(ρ + aη) + cη. The result is the cells' mean ρ, and the extrapolation is our own. The atoms are at rest, so it leaves out phonons, as well as grain boundaries, surfaces, spin–orbit coupling and localisation beyond the cell.", "structures found by": "Three supercells of different shapes each had 106 Rh and 106 Al sites. In each, 6 random Rh atoms were replaced by F. Each cell was shaken and relaxed on the learned potential PET-MAD, and PBEsol then relaxed its atoms and its cell. The disorder is frozen in, and wasn't annealed. We didn't calculate whether the crystal would hold so much, or would hold it in this form, so a real film may instead have other defects, clusters or a second phase.", "our tests": "We compared about 680 of our results with about 3 defects for each 100 sites, in PBEsol, with the dilute limit by another method and program, which they needn't match exactly. In hosts with ample carriers, about 530 defects with no spin gave a median of 0.99 times that limit, with four fifths between 0.78 and 1.22 times, and all between 0.3 and 2.5. Another 70 weak scatterers, whose limit is under 5 µΩ·cm, gave 0.8 to 2.3 times, and 34 that were run with spin 0.2 to 1.9. In semimetals and other hosts with few carriers, 46 gave 0.1 to 3.3 times. That leaves out the cases that we call unresolved and ten whose guests lay in another place, and no larger amount was compared. The functionals share these errors, so their spread is no bound on them.", "lab check": "This method narrowly passed its lab check on crystals. r²SCAN (or PBEsol, for three with moments) was off by a factor of 1.32 on average, where our limit for passing is 1.35, against the measured residual resistivities of 21 crystals with 2 to 26% of vacancies or solutes. It gave 0.6 to 1.3 times the measured value, but 3.5 times for one nitride whose perfect crystal is unstable. It put in the right order all ten pairs that differ only in amount, and whose measured values differ by over 20%. None had interstitials or exchanged atoms, and none was of NiAl, TiN, Ru, Mo, Rh or Ir.", "doubts": ["Some of these results are doubtful; see the notes after them."], "results": {"r²SCAN": {"the residual resistivity, in µΩ·cm": 70.3, "the same from each cell alone, µΩ·cm": [69.7, 75.9, 65.3], "the same from η of 0.2 to 0.6 eV, µΩ·cm": 83.4, "the same for the perfect crystal, which should give zero, µΩ·cm": 0.7, "states at the Fermi level, per eV and atom": 0.18, "the perfect crystal's states there": 0.23}, "PBEsol": {"the residual resistivity, in µΩ·cm": 75.6, "the same from each cell alone, µΩ·cm": [70.1, 85.7, 70.9], "the same from η of 0.2 to 0.6 eV, µΩ·cm": 88.1, "the same for the perfect crystal, which should give zero, µΩ·cm": 0.7, "states at the Fermi level, per eV and atom": 0.2, "the perfect crystal's states there": 0.25}, "LDA": {"the residual resistivity, in µΩ·cm": 75.7, "the same from each cell alone, µΩ·cm": [68.5, 87.9, 70.9], "the same from η of 0.2 to 0.6 eV, µΩ·cm": 88.0, "the same for the perfect crystal, which should give zero, µΩ·cm": 0.7, "states at the Fermi level, per eV and atom": 0.2, "the perfect crystal's states there": 0.25}}, "the methods' range, as % of their mean": 7, "the resistivity over the number of defects for each 100 of all the sites, µΩ·cm": {"r²SCAN": 25, "PBEsol": 27, "LDA": 27}, "each element's rough share of the states at the Fermi level within the atoms' spheres, in r²SCAN, %": {"Rh": 93, "Al": 6, "F": 1}, "the relaxed cells, in PBEsol": {"density, g/cm³": 7.89, "the perfect crystal's density, g/cm³": 8.22, "swelling over the perfect crystal with as many sites, % by volume (unsure by 0.5 points or more)": 0.4, "the largest principal strain of any cell against the perfect crystal, at equal volumes, % (unsure by up to 2 points)": 0.4, "rms move of the atoms from their sites, Å": 0.14, "shortest and typical distance from an atom of the first element to the nearest of the second, Å": {"F–F": [2.18, 4.73], "F–Rh": [2.46, 2.6], "F–Al": [1.89, 1.98], "Rh–Rh": [2.83, 2.95], "Rh–Al": [2.45, 2.55], "Al–Al": [2.72, 2.95]}}, "the first cell": {"vectors, Å": [[-0.015, -11.886, 5.944], [2.995, -5.955, -11.918], [14.871, 2.981, 2.952]], "atoms, Å": [["F", 17.28, -5.97, -6.35], ["F", 5.86, -11.27, -6.76], ["F", 6.34, -11.9, 3.48], ["F", 5.99, -9.58, -5.38], ["F", 8.2, -5.89, -9.19], ["F", 14.86, -3.41, -3.42], ["Al", 4.37, -10.28, -7.53], ["Al", 4.47, -16.35, -4.48], ["Al", 4.54, -13.3, -4.54], ["Al", 4.48, -13.36, -1.51], ["Al", 4.48, -10.37, -4.5], ["Al", 4.47, -10.4, -1.48], ["Al", 4.52, -10.45, 1.56], ["Al", 4.44, -10.41, 4.45], ["Al", 4.46, -7.57, -7.42], ["Al", 4.5, -7.47, -4.52], ["Al", 4.46, -7.43, -1.47], ["Al", 4.47, -7.44, 1.47], ["Al", 4.45, -7.41, 4.49], ["Al", 4.48, -4.44, -7.44], ["Al", 4.49, -4.48, -4.5], ["Al", 4.47, -4.47, -1.51], ["Al", 4.48, -4.44, 1.46], ["Al", 7.43, -10.4, -7.46], ["Al", 4.52, -13.33, 1.52], ["Al", 4.45, -1.5, -1.53], ["Al", 4.51, -1.47, 1.54], ["Al", 7.46, -16.36, -4.45], ["Al", 7.39, -13.29, -4.55], ["Al", 7.43, -13.35, -1.52], ["Al", 7.44, -10.39, -4.49], ["Al", 7.44, -10.39, -1.49], ["Al", 7.41, -10.43, 1.51], ["Al", 7.4, -10.42, 4.39], ["Al", 7.36, -7.55, -7.35], ["Al", 7.42, -7.45, -4.48], ["Al", 7.44, -7.42, -1.46], ["Al", 7.43, -7.42, 1.5], ["Al", 7.43, -7.42, 4.46], ["Al", 10.42, -13.37, -4.51], ["Al", 7.47, -4.47, -7.46], ["Al", 7.44, -4.47, -4.47], ["Al", 7.42, -4.45, -1.5], ["Al", 7.43, -4.44, 1.49], ["Al", 10.45, -10.4, -7.46], ["Al", 7.4, -13.33, 1.48], ["Al", 7.41, -1.45, -1.57], ["Al", 7.43, -1.46, 1.52], ["Al", 10.36, -7.36, -7.52], ["Al", 10.41, -4.47, -10.4], ["Al", 10.41, -13.37, -1.52], ["Al", 10.43, -10.39, -4.5], ["Al", 10.4, -10.4, -1.52], ["Al", 10.44, -10.4, 1.46], ["Al", 10.42, -10.41, 4.43], ["Al", 10.41, -7.42, -4.48], ["Al", 10.4, -7.42, -1.51], ["Al", 10.41, -7.42, 1.47], ["Al", 10.41, -7.43, 4.44], ["Al", 13.4, -13.4, -4.51], ["Al", 10.36, -4.49, -7.51], ["Al", 10.39, -4.45, -4.48], ["Al", 10.39, -4.44, -1.5], ["Al", 10.42, -4.43, 1.48], ["Al", 10.43, -4.43, 4.45], ["Al", 10.44, -1.5, -4.5], ["Al", 10.41, -1.47, -1.51], ["Al", 10.43, -1.47, 1.47], ["Al", 13.41, -7.41, -7.45], ["Al", 10.43, 1.47, 1.46], ["Al", 13.39, -13.38, -1.55], ["Al", 13.4, -10.4, -4.51], ["Al", 13.39, -10.42, -1.52], ["Al", 13.41, -10.4, 1.45], ["Al", 13.4, -10.41, 4.41], ["Al", 13.36, -7.44, -4.48], ["Al", 13.37, -7.45, -1.5], ["Al", 13.39, -7.41, 1.46], ["Al", 13.39, -7.42, 4.44], ["Al", 13.39, -7.44, 7.41], ["Al", 13.4, -4.46, -7.48], ["Al", 13.4, -4.39, -4.42], ["Al", 13.41, -4.43, -1.53], ["Al", 13.4, -4.43, 1.48], ["Al", 13.4, -4.44, 4.46], ["Al", 16.38, -10.41, -4.5], ["Al", 13.45, -1.52, -4.48], ["Al", 13.46, -1.55, -1.59], ["Al", 13.41, -1.48, 1.46], ["Al", 13.46, -1.44, 4.5], ["Al", 13.4, 1.46, 1.44], ["Al", 16.43, -4.5, -7.42], ["Al", 16.39, -13.36, -1.54], ["Al", 16.37, -10.4, -1.53], ["Al", 16.39, -10.38, 1.44], ["Al", 1.49, -13.38, 1.46], ["Al", 16.37, -7.41, -4.48], ["Al", 16.35, -7.44, -1.5], ["Al", 1.51, -10.39, -1.49], ["Al", 1.49, -10.41, 1.49], ["Al", 1.49, -10.43, 4.48], ["Al", 16.31, -4.39, -4.42], ["Al", 16.33, -4.43, -1.53], ["Al", 1.5, -7.43, -1.49], ["Al", 1.48, -7.45, 1.48], ["Al", 4.51, -13.37, -7.43], ["Al", 16.37, -1.48, -4.48], ["Al", 1.47, -4.53, -4.56], ["Al", 1.51, -4.47, -1.53], ["Al", 1.48, -4.42, 1.5], ["Al", 1.51, -1.5, -1.52], ["Al", 4.45, -7.5, -10.41], ["Rh", 0.04, -6.01, 3.02], ["Rh", 0.02, -0.02, 0.01], ["Rh", 3.0, -14.86, -5.97], ["Rh", 3.0, -14.8, -3.01], ["Rh", 2.94, -11.88, -5.95], ["Rh", 2.99, -11.87, -2.99], ["Rh", 2.99, -11.89, 0.0], ["Rh", 2.93, -11.89, 2.97], ["Rh", 2.89, -8.92, -5.91], ["Rh", 2.99, -8.91, -2.95], ["Rh", 2.98, -8.93, 0.02], ["Rh", 2.98, -8.92, 2.99], ["Rh", 2.93, -5.89, -8.91], ["Rh", 3.07, -5.96, -5.97], ["Rh", 2.98, -5.95, -3.02], ["Rh", 2.98, -5.95, -0.07], ["Rh", 2.98, -5.99, 2.79], ["Rh", 3.0, -2.97, -5.97], ["Rh", 2.99, -2.98, -3.02], ["Rh", 2.99, -2.99, -0.04], ["Rh", 3.02, -0.03, 0.02], ["Rh", 5.96, -14.89, -5.97], ["Rh", 5.98, -14.87, -3.0], ["Rh", 5.95, -11.86, -3.0], ["Rh", 5.96, -11.87, -0.02], ["Rh", 6.02, -8.93, -8.99], ["Rh", 5.95, -8.88, -2.82], ["Rh", 5.96, -8.92, 0.08], ["Rh", 5.94, -8.86, 3.0], ["Rh", 5.94, -8.94, 5.95], ["Rh", 5.76, -5.99, -8.9], ["Rh", 6.01, -5.93, -5.98], ["Rh", 5.95, -5.99, -2.99], ["Rh", 5.96, -5.93, 0.0], ["Rh", 5.93, -5.93, 2.98], ["Rh", 5.97, -2.93, -5.96], ["Rh", 5.93, -3.04, -3.0], ["Rh", 5.96, -2.92, -0.02], ["Rh", 5.99, -3.0, 2.97], ["Rh", 5.95, 0.01, 0.04], ["Rh", 8.93, -14.78, -3.01], ["Rh", 8.97, -11.87, -5.98], ["Rh", 8.93, -11.84, -3.01], ["Rh", 8.93, -11.88, -0.03], ["Rh", 9.07, -11.88, 2.9], ["Rh", 8.99, -8.92, -5.99], ["Rh", 8.91, -8.89, -3.01], ["Rh", 8.93, -8.91, -0.01], ["Rh", 8.92, -8.92, 2.96], ["Rh", 8.92, -8.92, 5.93], ["Rh", 8.92, -5.95, -5.93], ["Rh", 8.92, -5.93, -2.95], ["Rh", 8.92, -5.93, 0.01], ["Rh", 8.93, -5.93, 2.97], ["Rh", 8.93, -2.97, -5.99], ["Rh", 8.87, -2.95, -3.0], ["Rh", 8.93, -2.96, -0.01], ["Rh", 8.94, -2.94, 2.97], ["Rh", 8.89, 0.01, -0.04], ["Rh", 11.89, -14.87, -3.01], ["Rh", 11.95, -11.89, -5.99], ["Rh", 11.91, -11.89, -3.02], ["Rh", 11.91, -11.88, -0.04], ["Rh", 11.98, -11.9, 2.94], ["Rh", 11.95, -8.91, -5.98], ["Rh", 11.88, -8.92, -3.0], ["Rh", 11.9, -8.91, -0.03], ["Rh", 11.91, -8.91, 2.94], ["Rh", 11.89, -8.92, 5.89], ["Rh", 11.96, -5.94, -8.97], ["Rh", 11.83, -5.93, -5.99], ["Rh", 11.89, -5.92, -2.99], ["Rh", 11.89, -5.93, -0.01], ["Rh", 11.9, -5.93, 2.96], ["Rh", 11.91, -5.94, 5.93], ["Rh", 11.92, -2.97, -5.97], ["Rh", 11.82, -2.96, -2.98], ["Rh", 11.91, -2.96, -0.03], ["Rh", 11.91, -2.95, 2.96], ["Rh", 11.91, -0.01, -0.04], ["Rh", 11.96, 0.0, 2.99], ["Rh", 14.89, -14.88, -3.09], ["Rh", 14.89, -11.92, -3.03], ["Rh", 14.88, -11.89, -0.05], ["Rh", 14.91, -11.85, 2.9], ["Rh", 14.93, -8.88, -5.98], ["Rh", 14.83, -8.99, -3.01], ["Rh", 14.88, -8.91, -0.03], ["Rh", 14.88, -8.87, 2.94], ["Rh", 14.84, -8.94, 5.92], ["Rh", 14.71, -5.9, -5.88], ["Rh", 14.83, -6.09, -2.95], ["Rh", 14.87, -5.94, -0.02], ["Rh", 14.87, -5.92, 2.95], ["Rh", 14.87, -5.99, 5.93], ["Rh", 14.9, -2.95, -6.12], ["Rh", 14.88, -2.98, 0.01], ["Rh", 14.88, -2.94, 3.0], ["Rh", 14.89, -0.03, -0.12], ["Rh", 14.93, 0.01, 2.82]]}, "notes_on_the_results": {"doubts": ["In the relaxation up to 6 of a cell's atoms on sites moved by over 0.6 Å, so many of its defects may have changed their form, and the name says only how they began."]}, "run_times": ["relaxations with the learned potential PET-MAD, and not DFT, 4 runs (212 atoms): 32 to 68 s each on 4 vCPUs (AMD EPYC, Intel Xeon).", "PBEsol relaxation, in VASP, 4 runs (212 atoms): 560 to 2,740 s each on 32 vCPUs (AMD EPYC, Intel Xeon).", "r²SCAN single point with optical matrix elements, in VASP, 6 runs (212 atoms): 1,160 to 2,590 s each on 32 vCPUs (AMD EPYC, Intel Xeon).", "PBEsol single point with optical matrix elements, in VASP, 6 runs (212 atoms): 842 to 2,189 s each on 32 vCPUs (AMD EPYC, Intel Xeon).", "LDA single point with optical matrix elements, in VASP, 6 runs (212 atoms): 1,152 to 1,891 s each on 32 vCPUs (AMD EPYC)."]}